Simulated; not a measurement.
{"formula": "Mn2P2O7", "space_group": "C2/m", "property": "altermagnetism and spin splitting", "method": {"name": "r²SCAN+U (U = 1.7 eV on Mn)", "program": "dft", "known_error": "Its classing of a given order agreed with a second analysis for all 137 antiferromagnets in our tests, so it is as sure as the calculated order and structure."}, "notes": ["In the calculated order, spins are opposed in all of the Mn–Mn pairs at 3.29 Å and in none at 3.47 Å. The real crystal's pattern can be another.", "The remaining notes are on the crystal's structure and ground state.", "In our tests on oxides of divalent Mn or Ni, the gap in r²SCAN with a U was mostly too narrow, by up to 1.8 eV.", "r²SCAN+U can choose the wrong magnetic order, or give one to a crystal that really has none."], "values": {"is_altermagnet": false, "largest_spin_moment_within_a_sphere_μB": 4.26}, "structure": {"cell": {"a": 6.646, "b": 8.599, "c": 4.55, "beta": 102.64}, "sites": [["Mn", "4g", 0, 0.3086, 0], ["P", "4i", 0.2167, 0, 0.4089], ["O", "2c", 0, 0, 0.5], ["O", "4i", 0.3733, 0, 0.7078], ["O", "8j", 0.226, 0.1472, 0.2257]], "relaxed_in": "r²SCAN+U (U = 1.7 eV on Mn)", "starting_structure": "a calculated one from the Materials Project"}, "ground_state": {"method": "r²SCAN+U", "program": "dft", "energy_above_hull_meV_per_atom": 0, "magnetic_order": "antiferromagnetic"}, "notes_on_the_results": {"notes": ["It isn't an altermagnet, since a translation takes one spin's atoms to the other's, which makes the two spins' bands the same at every k-point. None of the orders that were searched is one."]}}